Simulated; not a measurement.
{"formula": "LaTa3O9", "space_group": "Pnma", "property": "surface energy and band edges", "of": {"face": "(0 0 1)", "terminations": ["half a plane of O, with 2 O at 0.11 Å and O at 0.31 Å beneath it as cut", "half a plane of O, with 2 O at 1.42 Å and LaO at 1.69 Å beneath it as cut"]}, "method": {"name": "r²SCAN on a slab", "program": "dft"}, "notes": ["Those differ slightly, which adds to the error of any difference between the runs, and can by itself fail a check.", "The cut leaves half of one plane on each side, and a face that ends in a whole plane can have very different values.", "The cut breaks 9.9 Ta–O (1.98 to 2.18 Å) and 7.9 La–O (2.54 to 2.82 Å) bonds per nm², for the two new faces together.", "The slab's two sides differ, so its energy and stress are their means, and any pair of numbers is in the order of the terminations.", "The slab is bare and stoichiometric. A learned potential (PET-OMat) chose its cut.", "The values leave out spin–orbit coupling.", "The remaining notes are on the crystal's structure and ground state.", "In a wide-gap oxide of Ti, V, Nb, Ta, Mo or W, the gap in r²SCAN is typically 0 to 15% below the measured edge of absorption, by our tests."], "caution": "Some of these results are doubtful; see the notes after them.", "values": {"mean_surface_energy_J_per_m2": null, "ionisation_energy_eV": null, "electron_affinity_eV": null}, "structure": {"cell": {"a": 6.589, "b": 7.685, "c": 12.528}, "sites": [["La", "4c", 0.0486, 0.25, 0.5231], ["Ta", "4a", 0, 0, 0], ["Ta", "8d", 0.2188, 0.0022, 0.2836], ["O", "4c", 0.1918, 0.25, 0.3186], ["O", "4c", 0.2938, 0.25, 0.7959], ["O", "4c", 0.4364, 0.25, 0.5204], ["O", "8d", 0.0271, 0.0327, 0.1565], ["O", "8d", 0.0899, 0.017, 0.6657], ["O", "8d", 0.2165, 0.5278, 0.4568]], "relaxed_in": "r²SCAN", "starting_structure": "a measured one from the Crystallography Open Database", "slab": {"atoms": 208, "thickness_A": 25.1, "surface_cell": {"a": 10.12, "b": 10.12, "gamma": 81.2}}}, "ground_state": {"method": "r²SCAN", "program": "dft", "energy_above_hull_meV_per_atom": 0, "magnetic_order": "none"}, "notes_on_the_results": {"notes": ["As cut, the slab has an electric field inside, from a polar cut or from charge that passes between its sides, and it wasn't relaxed. Another termination of this face needn't have one. Such a field tilts a slab's levels, and makes its energy depend on its thickness. So its figures are unreliable, and none is given as a value."], "on_the_method": {"known_error": "None applies, since it gives no value."}}, "run_times": {"this_property": ["The learned potential PET-OMat, first guess at the structure, which DFT may not use (52 atoms): 10 s on 4 vCPUs (AMD EPYC).", "The learned potential PET-OMat, screening and relaxations of candidate slabs, 4 runs: from 3.1 min (at most 128 atoms, 1 face) to 11 min (at most 200 atoms, 7 faces) on 16 vCPUs (AMD EPYC), summing to 30 min.", "r²SCAN single point, 16 runs: from 13 s (52 atoms, 24 k-points) to 8.2 min (156 atoms, 40 k-points, cell with vacuum) on 16 vCPUs (AMD EPYC), summing to 23 min.", "r²SCAN single point (52 atoms, 4 k-points, cell with vacuum): 27 s on 4 vCPUs (AMD EPYC).", "r²SCAN relaxation in a fixed cell, 6 runs (cell with vacuum): from 30 s (52 atoms, 9 k-points, 8 steps) to 4.2 min (156 atoms, 6 k-points, 9 steps) on 16 vCPUs (AMD EPYC), summing to 14 min.", "r²SCAN single point with band energies, 3 runs (cell with vacuum): from 1.9 min (104 atoms, 12 k-points, bands at 16 k-points) to 4.8 min (156 atoms, 8 k-points, bands at 14 k-points) on 16 vCPUs (AMD EPYC), summing to 11 min.", "r²SCAN single point with band energies, 2 runs (52 atoms, bands at 1 k-point): 26 s (8 k-points) and 28 s (18 k-points) on 4 vCPUs (AMD EPYC).", "HSE06 single point (52 atoms, 8 k-points): 30 s on 16 vCPUs (AMD EPYC).", "HSE06 single point (104 atoms, 2 k-points, cell with vacuum): 29 min on 32 vCPUs (AMD EPYC).", "HSE06 single point, 2 runs (cell with vacuum): 9.0 min (52 atoms, 4 k-points) and 44 min (104 atoms, 2 k-points) on 16 vCPUs (AMD EPYC).", "Together these used 51 vCPU-hours.", "These runs were for 5 cuts of its faces together."]}}